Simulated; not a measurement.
{"formula": "Mg2Rh3Sb", "space_group": "Cmmm", "property": "relaxed structure and formation energy", "method": {"name": "r²SCAN", "program": "dft", "known_error": "On alloys and other crystals with few anions or none in our tests, it missed measured formation enthalpies by 0.05 eV per atom and volumes by 1.5% on average. Its competing phases and elements may have used any of our builds. Put on one zero, their energies agreed within 0.13 meV per atom in nine of ten, but about one magnetic run in fifty ended in another state."}, "notes": ["A learned potential took the relaxation's first steps, and DFT finished it. No distortion of lower symmetry was looked for, except any that an order of spins or orbitals brings, so the crystal may be unstable against one.", "The values with spin–orbit coupling rest on a further run, with no atom moved. All the others leave it out.", "The hull is built from a list of measured and predicted phases of these elements, in the same method. Most of those were relaxed by a learned potential and then loosely by DFT, which in a few left the potential's cell as it was.", "In our tests the cohesive energies of 22 transition metals missed by 0.4 eV per atom on average, and a compound carries its elements' errors in proportion.", "The states at the Fermi level are averaged over about 0.1 eV.", "A label such as Mg1 counts that element's sites, in the structure's order.", "The formation energy is relative to hcp Mg, fcc Rh and rhombohedral Sb."], "values": {"formation_energy_eV_per_atom": -0.583, "energy_above_hull_meV_per_atom": 53, "cohesive_energy_eV_per_atom": 4.3, "band_gap_eV": 0.0, "states_at_fermi_level_per_eV_per_atom": 0.4, "unenhanced_sommerfeld_coefficient_mJ_per_K2_per_mol_of_atoms": 0.94, "density_g_per_cm3": 8.59, "volume_Å3_per_atom": 15.43, "magnetic_order": "none", "formation_energy_with_spin_orbit_eV_per_atom": -0.578, "band_gap_with_spin_orbit_eV": 0.0, "states_at_fermi_level_with_spin_orbit_per_eV_per_atom": 0.4, "dimensions_of_bonding": 3, "is_polar": false, "nearest_neighbours_Å": {"Rh–Sb": 2.63, "Mg–Rh": 2.7}, "neighbours": {"Mg1": "8 Rh (4 at 2.71 and 4 at 2.81 Å) and 6 Mg (2 at 3.09 and 4 at 3.16 Å)", "Mg2": "8 Rh (4 at 2.72 and 4 at 2.74 Å), 4 Sb at 3.07 Å and 2 Mg at 3.09 Å", "Mg3": "8 Rh (2 at 2.70, 2 at 2.72 and 4 at 2.75 Å), 2 Sb at 3.10 Å and 4 Mg (2 at 3.15 and 2 at 3.16 Å)", "Rh1": "2 Sb at 2.63 Å, 6 Mg (2 at 2.71 and 4 at 2.72 Å) and 2 Rh at 3.08 and 3.11 Å", "Rh2": "3 Sb (2 at 2.68 and 1 at 2.73 Å), 5 Mg at 2.70 to 2.81 Å and 6 Rh at 2.96 to 3.22 Å", "Sb": "8 Rh (2 at 2.63, 4 at 2.68 and 2 at 2.73 Å) and 4 Mg (2 at 3.07 and 2 at 3.10 Å)"}, "shortest_distances_of_other_pairs_Å": {"Sb–Sb": 3.34}, "lowest_mixture_of_other_formulas": [{"formula": "Mg3Rh4Sb", "space_group": "Im-3m", "share_of_atoms": 0.889, "formation_energy_eV_per_atom": -0.649, "structure_is_from": "our own calculations"}, {"formula": "RhSb", "space_group": "Pnma", "share_of_atoms": 0.111, "formation_energy_eV_per_atom": -0.524, "structure_is_from": "the Materials Project"}], "energy_above_that_mixture_meV_per_atom": 52}, "structure": {"cell": {"a": 4.457, "b": 13.432, "c": 6.188}, "sites": [["Mg", "2a", 0, 0, 0], ["Mg", "2d", 0, 0, 0.5], ["Mg", "4i", 0, 0.3328, 0], ["Rh", "4l", 0, 0.5, 0.2486], ["Rh", "8n", 0, 0.1718, 0.2606], ["Sb", "4j", 0, 0.3425, 0.5]], "relaxed_in": "r²SCAN", "before_relaxation": {"source": "a calculated one from the Alexandria database", "space_group": "Cmmm", "cell": {"a": 4.494, "b": 13.562, "c": 6.236}, "sites": [["Mg", "2a", 0, 0, 0], ["Mg", "2d", 0, 0, 0.5], ["Mg", "4i", 0, 0.3327, 0], ["Rh", "4l", 0, 0.5, 0.2479], ["Rh", "8n", 0, 0.1714, 0.2601], ["Sb", "4j", 0, 0.3424, 0.5]]}}, "notes_on_the_results": {"notes": ["The crystal lies 53 meV per atom above another structure of this formula, one from OQMD in space group P-3m1. That structure has a formation energy of −0.637 eV per atom and 15.2 Å³ per atom, and is listed with 6 atoms in its primitive cell. On its own mesh of k-points, that structure's gap is zero in r²SCAN.", "No lower state came from starting with parallel spins."]}, "run_times": {"relaxation_and_ground_state": ["The learned potential PET-MAD, first guess at the structure, which DFT may not use (12 atoms): 11 s on 4 vCPUs (Intel Xeon).", "r²SCAN single point, 5 runs (12 atoms): from 15 s (200 k-points, light settings) to 31 s (200 k-points, spin-polarised, light settings) on 4 vCPUs (Intel Xeon), summing to 2.0 min.", "r²SCAN relaxation, 2 runs (12 atoms): 10 s (480 k-points, 4 steps) and 13 s (192 k-points, 5 steps) on 16 vCPUs.", "r²SCAN single point with band energies (12 atoms, 270 k-points, bands at 214 k-points): 17 s on 16 vCPUs (Intel Xeon).", "r²SCAN single point with density of states (12 atoms, 135 k-points, 1,080-point k-mesh for the density of states): 5 s on 16 vCPUs (AMD EPYC).", "r²SCAN+SOC single point with density of states (12 atoms, 135 k-points, 1,080-point k-mesh for the density of states): 57 s on 16 vCPUs (Intel Xeon).", "Together these used 36 vCPU-minutes."]}}